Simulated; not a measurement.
{"formula": "Sc8GeAs3Te4", "space_group": "R-3m", "property": "relaxed structure and formation energy", "method": {"name": "r²SCAN", "program": "dft", "known_error": "On compounds other than oxides and halides in our tests, it missed measured formation enthalpies by 0.06 eV per atom and volumes by 1.6% on average. Its competing phases and elements may have used any of our builds. Put on one zero, their energies agreed within 0.13 meV per atom in nine of ten, but about one magnetic run in fifty ended in another state."}, "notes": ["A learned potential took the relaxation's first steps, and DFT finished it. No distortion of lower symmetry was looked for, except any that an order of spins or orbitals brings, so the crystal may be unstable against one.", "The values with spin–orbit coupling rest on a further run, with no atom moved. All the others leave it out.", "The hull is built from a list of measured and predicted phases of these elements, in the same method. Most of those were relaxed by a learned potential and then loosely by DFT, which in a few left the potential's cell as it was.", "In our tests the cohesive energies of 22 transition metals missed by 0.4 eV per atom on average, and a compound carries its elements' errors in proportion.", "The states at the Fermi level are averaged over about 0.1 eV.", "A label such as Sc1 counts that element's sites, in the structure's order.", "The formation energy is relative to hcp Sc (ferromagnetic in r²SCAN, unlike the real metal; the moments lower that metal by about 40 meV per Sc atom), diamond Ge, black As (not its usual form) and trigonal Te.", "Our list of phases has no other structure of this formula, so none was compared."], "structure": {"cell": {"a": 7.983, "c": 20.022}, "sites": [["Sc", "6c", 0, 0, 0.2619], ["Sc", "18h", 0.1653, 0.8347, 0.0719], ["Ge", "3a", 0, 0, 0], ["As", "9e", 0.5, 0, 0], ["Te", "3b", 0, 0, 0.5], ["Te", "9d", 0.5, 0, 0.5]], "relaxed_in": "r²SCAN", "before_relaxation": {"source": "a calculated one from the Alexandria database", "space_group": "R-3m", "cell": {"a": 7.994, "c": 20.075}, "sites": [["Sc", "6c", 0, 0, 0.2618], ["Sc", "18h", 0.1655, 0.8345, 0.0719], ["Ge", "3a", 0, 0, 0], ["As", "9e", 0.5, 0, 0], ["Te", "3b", 0, 0, 0.5], ["Te", "9d", 0.5, 0, 0.5]]}}, "values": {"formation_energy_eV_per_atom": -1.437, "energy_above_hull_meV_per_atom": 24, "cohesive_energy_eV_per_atom": 4.8, "band_gap_eV": 0.0, "states_at_fermi_level_per_eV_per_atom": 0.42, "unenhanced_sommerfeld_coefficient_mJ_per_K2_per_mol_of_atoms": 0.99, "density_g_per_cm3": 5.26, "volume_Å3_per_atom": 23.02, "magnetic_order": "none", "formation_energy_with_spin_orbit_eV_per_atom": -1.433, "band_gap_with_spin_orbit_eV": 0.0, "states_at_fermi_level_with_spin_orbit_per_eV_per_atom": 0.42, "dimensions_of_bonding": 3, "is_polar": false, "nearest_neighbours_Å": {"Sc–Ge": 2.7, "Sc–As": 2.71, "Sc–Te": 2.98}, "neighbours": {"Sc1": "3 As at 2.71 Å, 3 Te at 2.99 Å and 3 Sc at 3.69 Å [ScAs₃Te₃ octahedron, angles 84 to 95°]", "Sc2": "1 Ge at 2.70 Å, 2 As at 2.72 Å, 3 Te (2 at 2.98 and 1 at 3.00 Å) and 3 Sc (2 at 3.67 and 1 at 3.69 Å)", "Ge": "6 Sc at 2.70 Å [octahedron, angles 86 to 94°]", "As": "6 Sc (2 at 2.71 and 4 at 2.72 Å)", "Te1": "6 Sc at 3.00 Å", "Te2": "6 Sc (4 at 2.98 and 2 at 2.99 Å)"}, "lowest_mixture_of_other_formulas": [{"formula": "Sc2AsTe", "space_group": "P6_3/mmc", "share_of_atoms": 0.75, "formation_energy_eV_per_atom": -1.547, "structure_is_by_analogy": true}, {"formula": "Sc2GeTe", "space_group": "P6_3/mmc", "share_of_atoms": 0.25, "formation_energy_eV_per_atom": -1.204, "structure_is_by_analogy": true}], "energy_above_that_mixture_meV_per_atom": 24}, "notes_on_the_results": {"notes": ["Through its 3 As and 3 Te, Sc1 shares edges with 12 Sc, and corners with 6 Sc (Sc–As/Te–Sc 180°). Through its 2 As and 3 Te, Sc2 shares edges with 8 Sc, and corners with 9 Sc (Sc–As/Te–Sc 83 to 180°). That count leaves out Ge.", "No lower state came from starting with parallel spins."]}, "run_times": {"relaxation_and_ground_state": ["The learned potential PET-MAD, first guess at the structure, which DFT may not use (16 atoms): 12 s on 4 vCPUs (AMD EPYC).", "r²SCAN single point, 2 runs (16 atoms): 9 s (108 k-points, light settings) and 11 s (3×3×3 k-mesh, spin-polarised) on 4 vCPUs (AMD EPYC).", "r²SCAN single point, 3 runs (16 atoms): from 6 s (108 k-points, spin-polarised, light settings) to 15 s (700 k-points) on 16 vCPUs (AMD EPYC), summing to 32 s.", "r²SCAN relaxation (16 atoms, 5×5×5 k-mesh, 4 steps): 9 s on 16 vCPUs (AMD EPYC).", "r²SCAN single point with band energies (16 atoms, 5×5×5 k-mesh, bands at 90 k-points): 19 s on 16 vCPUs (AMD EPYC).", "r²SCAN single point with density of states (16 atoms, 4×4×4 k-mesh, 8×8×8 k-mesh for the density of states): 14 s on 16 vCPUs (Intel Xeon).", "r²SCAN+SOC single point with density of states (16 atoms, 4×4×4 k-mesh, 8×8×8 k-mesh for the density of states): 30 s on 16 vCPUs (AMD EPYC).", "Together these used 30 vCPU-minutes."]}}